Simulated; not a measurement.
{"formula": "TiIrAl3", "space_group": "Pm-3m", "property": "altermagnetism and spin splitting", "method": {"name": "r²SCAN", "program": "dft", "known_error": "Its classing of a given order agreed with a second analysis for all 137 antiferromagnets in our tests, so it is as sure as the calculated order and structure."}, "notes": ["In the calculated order, spins are opposed in half of the Ti–Ti pairs at 4.33 Å and in all at 6.13 Å. The real crystal's pattern can be another.", "The values leave out spin–orbit coupling.", "The remaining notes are on the crystal's structure and ground state.", "r²SCAN can give a metal moments that are too large, or that the real one lacks, and can choose the wrong order."], "caution": "The crystal's structure or ground state is in some doubt; see the notes after the results.", "values": {"is_altermagnet": false, "largest_spin_moment_within_a_sphere_μB": 1.11}, "structure": {"cell": {"a": 6.13}, "sites": [["Ti", "3c", 0, 0.5, 0.5], ["Ir", "3d", 0.5, 0, 0], ["Al", "1b", 0.5, 0.5, 0.5], ["Al", "8g", 0.223, 0.223, 0.223]], "relaxed_in": "r²SCAN", "starting_structure": "a calculated one from the Alexandria database"}, "ground_state": {"method": "r²SCAN", "program": "dft", "energy_above_hull_meV_per_atom": 82, "magnetic_order": "antiferromagnetic"}, "notes_on_the_results": {"notes": ["It isn't an altermagnet, since a translation takes one spin's atoms to the other's, which makes the two spins' bands the same at every k-point. None of the orders that were searched is one.", "The remaining notes are on the crystal's structure and ground state.", "In its magnetic order, a distortion strains the crystal by up to 0.6% and shifts atoms by up to 0.06 Å, which is averaged out in the structure that is given."]}}